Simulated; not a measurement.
{"material": "MoNi₃ on InGaP₂(001)", "family": "metallic compounds on III–V and II–VI semiconductors", "design": {"semiconductor": "InGaP2", "face": "(001)", "contact": "MoNi3"}, "name": "MoNi₃ on InGaP₂(001)", "semiconductor": "InGaP2", "semiconductor_face": "(001)", "contact": "MoNi3", "contact_structure": "relaxed from COD 1522820", "contact_space_group": "Pmmn", "spin": "none, so any magnetic order is left out", "terminating_element": null, "segregated_element": null, "method": "Periodic cells of alternating semiconductor and contact, each with two interfaces and its own orientation of the contact, which takes the strain. The learned potential PET-MAD chose each cell's endings and arrangement. Our DFT code then relaxed all but the semiconductor's middle in r²SCAN (PAW, 480 eV). A barrier joins r²SCAN's Fermi level to the bulk's HSE06 band edges through the electrostatic potential in that middle, with spin–orbit coupling in the valence edge. It and the interface energy are means of the cell's two interfaces. The interface energy is against the bulk semiconductor and the strained contact, whose strain energy is the learned potential's, at the chemical potentials given, which are in the middle of any range that is left free, and against the pure element for any added atoms. That with no reservoir has each cell at the potentials that favour it least, of those that the two crystals allow with the difference between the two mixed elements held as given. A relaxation has settled once its forces are under 0.12 eV/Å and the next step promises under 0.03 eV, or once they are under 0.35 eV/Å and two steps have gained under 0.03 eV.", "check_against_measurements": {"summary": "This method failed its comparison with measurements on such contacts. Against 47 published barriers of cleanly laid contacts on III–V crystals, nearly all pure metals and two on an antimony-covered face, it was 0.30 eV off (root mean square), and 0.19 eV too low on average. The difference between two contacts on one crystal was 0.22 eV off, which is worse than the 0.17 eV of predicting none, though the difference between two semiconductors under one metal did beat that. These compounds, the ordered alloys and interface energies are unchecked. So these values are this method's, and aren't known to be a real contact's.", "properties": {}}, "notes": ["every interface is clean and at 0 K; the search lets the outer 3 to 4 Å of each crystal mix, which for a reactive metal can take up most or all of the contact, as that may be only 11 Å thick", "the search is short and can miss the lowest arrangement, and the barriers have no image lowering or band bending", "the k-mesh is shifted to leave out the zone's centre, so states at a band's very edge aren't sampled; a negative barrier means that the Fermi level lies in the band, and its size is rough", "VASP supplied the band edges' small steps from the k-mesh to the true extrema, and the spin–orbit shift", "the two mixed elements' chemical potentials differ as the energies of formation of InP and GaP do, or as nearly as the contact allows", "InGaP₂ is an ordered crystal, which stands for the alloy with equal parts"], "caution": "Some of these results are doubtful; see the notes after them.", "electron_barrier_eV": 1.01, "hole_barrier_eV": 0.72, "hse06_band_gap_eV": 1.73, "interface_energy_J_per_m2": 0.14, "interface_energy_with_no_reservoir_J_per_m2": 0.39, "values_are": "means over the cells", "cells_without_a_result": 0, "barrier_standard_error_eV": 0.14, "barrier_standard_error_is": "from the 0.14 eV by which such a contact's cells usually scatter", "chemical_potentials_against_the_elements_eV": {"In": -0.35, "Ga": -0.64, "P": -0.35, "Mo": -0.11, "Ni": -0.04}, "cells": [{"contact_face": "(010)", "contact_strains_percent": [6.6, 1.2], "area_angstrom2": 80.1, "formula": "Ga20In20Mo20Ni71P46", "electron_barrier_eV": 1.01, "hole_barrier_eV": 0.72, "interface_energy_J_per_m2": 0.14, "rough_electron_barriers_at_the_semiconductors_upper_and_lower_faces_from_the_field_in_its_middle_eV": [0.92, 1.11], "k_mesh": [4, 4, 1], "largest_force_eV_per_angstrom": 0.049, "relaxation_settled": true, "thickest_mixed_layer_angstrom": 1.6, "contact_atoms": 91, "contact_atoms_over_3.6_angstrom_from_the_semiconductors": 48, "structure_from_the_learned_potential": {"lattice_angstrom": [[4.002, 8.004, 0.0], [-8.004, 4.002, 0.0], [1.633, -5.014, 37.126]], "species": ["Ni", "Ni", "Ni", "Ni", "Ni", "Ni", "Ni", "Ni", "Mo", "Mo", "Ni", "Ni", "Ni", "Mo", "Ni", "Mo", "P", "Ni", "Ni", "Ni", "Ni", "Ni", "Ni", "P", "P", "Ni", "Ni", "P", "P", "Ni", "P", "In", "In", "In", "In", "In", "P", "P", "P", "P", "P", "Ga", "Ga", "Ga", "Ga", "Ga", "P", "P", "P", "P", "P", "In", "In", "In", "In", "In", "P", "P", "P", "P", "P", "Ga", "Ga", "Ga", "Ga", "Ga", "P", "P", "P", "P", "P", "In", "In", "In", "In", "In", "P", "P", "P", "P", "P", "Ga", "Ga", "Ga", "Ga", "Ga", "P", "P", "P", "P", "P", "In", "In", "In", "In", "In", "P", "P", "P", "P", "P", "Ga", "Ga", "Ga", "Ga", "Ga", "Ni", "Ni", "P", "Ni", "Ni", "P", "P", "Ni", "Ni", "Ni", "Ni", "Ni", "Ni", "P", "P", "Ni", "Ni", "Mo", "Ni", "Mo", "Mo", "Ni", "Mo", "Ni", "Ni", "Ni", "Ni", "Ni", "Ni", "Ni", "Ni", "Ni", "Ni", "Ni", "Ni", "Mo", "Mo", "Mo", "Mo", "Ni", "Ni", "Ni", "Ni", "Ni", "Ni", "Ni", "Ni", "Mo", "Mo", "Mo", "Mo", "Ni", "Ni", "Ni", "Ni", "Ni", "Ni", "Ni", "Ni", "Ni", "Ni", "Ni", "Ni", "Ni", "Ni", "Ni", "Ni", "Mo", "Mo", "Mo", "Mo"], "cartesian_positions_angstrom": [[0.739, 8.33, -15.183], [-5.404, 6.297, -15.041], [-1.072, 1.681, -15.06], [-3.134, 7.579, -15.023], [-3.314, 10.169, -15.075], [0.874, 5.696, -14.997], [-1.45, 4.261, -14.99], [-5.167, 3.554, -14.957], [0.599, 3.379, -13.932], [2.817, 7.307, -13.958], [-5.085, 8.664, -13.878], [-3.106, 2.53, -13.857], [-6.99, 4.876, -13.798], [-1.358, 9.057, -13.836], [-1.269, 6.41, -13.75], [-3.598, 5.172, -13.704], [0.541, 7.526, -13.103], [-3.169, 7.434, -12.55], [-1.039, 1.847, -12.534], [-5.477, 6.492, -12.495], [-3.372, 9.945, -12.521], [1.063, 5.462, -12.402], [-1.452, 4.364, -12.37], [-7.856, 4.018, -11.994], [-3.428, 3.559, -11.914], [-5.63, 3.949, -11.908], [0.296, 9.388, -11.794], [-4.959, 8.497, -11.68], [0.402, 3.379, -11.567], [2.069, 7.748, -11.544], [-1.777, 8.689, -11.432], [-2.026, 6.03, -10.373], [-5.951, 5.724, -9.95], [1.955, 6.089, -9.71], [-1.994, 1.498, -9.75], [-2.017, 10.549, -9.685], [-3.892, 6.013, -8.471], [-0.188, 5.982, -8.415], [0.038, 1.944, -8.314], [-3.976, 2.045, -8.241], [-4.011, 10.042, -8.216], [-3.918, 4.072, -7.026], [-3.982, 7.96, -7.064], [-0.006, 0.02, -6.918], [-0.016, 3.999, -7.076], [-0.072, 7.979, -7.038], [-5.95, 4.016, -5.707], [2.0, 3.997, -5.758], [1.948, 8.0, -5.706], [-1.959, 4.007, -5.697], [-2.029, 7.993, -5.701], [-2.001, 10.005, -4.164], [-6.003, 6.003, -4.164], [2.001, 6.003, -4.164], [-2.001, 2.001, -4.164], [-2.001, 6.003, -4.164], [0.0, 10.005, -2.616], [-4.002, 6.003, -2.616], [-4.002, 10.005, -2.616], [0.0, 2.001, -2.616], [0.0, 6.003, -2.616], [-4.002, 4.002, -1.308], [-4.002, 8.004, -1.308], [0.0, 0.0, -1.308], [0.0, 4.002, -1.308], [0.0, 8.004, -1.308], [-6.003, 4.002, 0.0], [2.001, 4.002, 0.0], [2.001, 8.004, 0.0], [-2.001, 4.002, 0.0], [-2.001, 8.004, 0.0], [-2.001, 10.005, 1.549], [-6.003, 6.003, 1.549], [2.001, 6.003, 1.549], [-2.001, 2.001, 1.549], [-2.001, 6.003, 1.549], [0.0, 10.005, 3.098], [-4.002, 6.003, 3.098], [-4.002, 10.005, 3.098], [0.0, 2.001, 3.098], [0.0, 6.003, 3.098], [-4.002, 4.002, 4.406], [-4.002, 8.004, 4.406], [0.0, 0.0, 4.406], [0.0, 4.002, 4.406], [0.0, 8.004, 4.406], [-6.001, 4.04, 5.722], [1.973, 3.875, 5.702], [2.006, 8.095, 5.715], [-2.003, 3.962, 5.788], [-1.983, 8.01, 5.662], [2.008, 5.97, 7.033], [-1.824, 10.01, 7.195], [-2.108, 6.05, 7.229], [-6.106, 5.949, 7.422], [-2.014, 1.998, 7.473], [-3.967, 9.77, 8.451], [0.047, 6.301, 8.545], [-4.028, 5.984, 8.866], [-0.07, 1.861, 9.202], [-4.104, 2.161, 9.13], [-3.778, 11.6, 9.783], [-4.096, 8.036, 10.022], [0.635, 8.046, 10.033], [-0.055, 4.924, 10.356], [-3.705, 4.301, 10.542], [-1.425, 8.874, 10.814], [-1.352, 0.816, 11.105], [-5.971, 2.91, 11.187], [0.16, 2.811, 11.21], [2.043, 4.559, 11.434], [2.323, 6.689, 11.547], [-2.046, 6.964, 11.652], [-1.795, 4.81, 12.01], [0.242, 6.496, 12.341], [-3.474, 8.649, 12.3], [0.465, 9.324, 12.366], [-3.763, 11.223, 12.405], [-5.35, 4.613, 12.34], [-1.627, 2.55, 12.537], [-5.925, 6.7, 12.524], [0.367, 1.507, 13.445], [-3.436, 3.62, 13.47], [-3.663, 6.288, 13.472], [-1.388, 7.838, 13.543], [-1.705, 10.289, 13.566], [0.263, 4.208, 13.529], [2.506, 5.594, 13.586], [2.139, 8.1, 13.653], [-1.736, 5.237, 14.654], [-1.517, 2.589, 14.754], [-5.734, 7.248, 14.734], [-3.481, 8.652, 14.754], [0.456, 6.577, 14.799], [-5.506, 4.618, 14.748], [-3.76, 11.263, 14.818], [0.242, 9.258, 14.829], [-1.768, 10.278, 16.003], [2.241, 8.264, 16.047], [-3.743, 6.257, 15.9], [0.242, 4.214, 15.939], [2.486, 5.638, 16.005], [-1.531, 7.628, 15.99], [0.481, 1.61, 15.964], [-3.528, 3.638, 15.949], [-3.756, 11.261, 17.232], [0.244, 9.257, 17.225], [-5.745, 7.243, 17.147], [-1.74, 5.24, 17.128], [-3.501, 8.633, 17.206], [0.498, 6.615, 17.239], [-5.502, 4.635, 17.199], [-1.502, 2.615, 17.208], [-1.74, 10.254, 18.416], [2.256, 8.245, 18.481], [-3.718, 6.242, 18.353], [0.272, 4.22, 18.396], [2.513, 5.61, 18.43], [-1.483, 7.623, 18.43], [0.511, 1.615, 18.425], [-3.48, 3.625, 18.399], [-3.494, 8.628, 19.628], [0.496, 6.615, 19.67], [-5.496, 4.642, 19.646], [-1.497, 2.616, 19.649], [-3.763, 11.284, 19.687], [0.245, 9.25, 19.668], [-5.734, 7.235, 19.577], [-1.722, 5.236, 19.607], [-1.779, 10.274, 20.803], [2.219, 8.264, 20.936], [-3.719, 6.25, 20.774], [0.289, 4.236, 20.83], [2.5, 5.673, 20.859], [-1.497, 7.61, 20.882], [0.484, 1.625, 20.893], [-3.515, 3.628, 20.833]]}, "structure_relaxed_in_r2scan": {"lattice_angstrom": [[4.002, 8.004, 0.0], [-8.004, 4.002, 0.0], [1.603, -5.071, 37.157]], "species": ["Ni", "Ni", "Ni", "Ni", "Ni", "Ni", "Ni", "Ni", "Mo", "Mo", "Ni", "Ni", "Ni", "Mo", "Ni", "Mo", "P", "Ni", "Ni", "Ni", "Ni", "Ni", "Ni", "P", "P", "Ni", "Ni", "P", "P", "Ni", "P", "In", "In", "In", "In", "In", "P", "P", "P", "P", "P", "Ga", "Ga", "Ga", "Ga", "Ga", "P", "P", "P", "P", "P", "In", "In", "In", "In", "In", "P", "P", "P", "P", "P", "Ga", "Ga", "Ga", "Ga", "Ga", "P", "P", "P", "P", "P", "In", "In", "In", "In", "In", "P", "P", "P", "P", "P", "Ga", "Ga", "Ga", "Ga", "Ga", "P", "P", "P", "P", "P", "In", "In", "In", "In", "In", "P", "P", "P", "P", "P", "Ga", "Ga", "Ga", "Ga", "Ga", "Ni", "Ni", "P", "Ni", "Ni", "P", "P", "Ni", "Ni", "Ni", "Ni", "Ni", "Ni", "P", "P", "Ni", "Ni", "Mo", "Ni", "Mo", "Mo", "Ni", "Mo", "Ni", "Ni", "Ni", "Ni", "Ni", "Ni", "Ni", "Ni", "Ni", "Ni", "Ni", "Ni", "Mo", "Mo", "Mo", "Mo", "Ni", "Ni", "Ni", "Ni", "Ni", "Ni", "Ni", "Ni", "Mo", "Mo", "Mo", "Mo", "Ni", "Ni", "Ni", "Ni", "Ni", "Ni", "Ni", "Ni", "Ni", "Ni", "Ni", "Ni", "Ni", "Ni", "Ni", "Ni", "Mo", "Mo", "Mo", "Mo"], "cartesian_positions_angstrom": [[0.748, 8.324, -15.198], [-5.405, 6.301, -15.044], [-1.058, 1.703, -15.075], [-3.109, 7.588, -15.019], [-3.272, 10.198, -15.085], [0.883, 5.687, -15.011], [-1.441, 4.301, -15.009], [-5.127, 3.592, -14.987], [0.592, 3.371, -13.938], [2.832, 7.339, -13.99], [-5.063, 8.654, -13.881], [-3.074, 2.578, -13.874], [-6.987, 4.829, -13.803], [-1.321, 9.121, -13.849], [-1.262, 6.424, -13.739], [-3.6, 5.165, -13.692], [0.583, 7.458, -13.136], [-3.13, 7.471, -12.524], [-0.992, 1.792, -12.569], [-5.476, 6.534, -12.506], [-3.374, 9.982, -12.535], [1.086, 5.416, -12.401], [-1.503, 4.302, -12.42], [-7.817, 4.034, -11.934], [-3.488, 3.509, -11.876], [-5.65, 4.064, -11.833], [0.41, 9.302, -11.891], [-4.928, 8.499, -11.663], [0.374, 3.397, -11.583], [2.135, 7.653, -11.54], [-1.71, 8.758, -11.466], [-2.068, 6.008, -10.433], [-5.973, 5.812, -9.937], [1.96, 6.073, -9.667], [-2.012, 1.499, -9.799], [-2.001, 10.547, -9.679], [-3.895, 6.013, -8.472], [-0.219, 5.972, -8.444], [0.011, 1.949, -8.327], [-3.974, 2.031, -8.236], [-3.993, 10.03, -8.205], [-3.93, 4.068, -7.027], [-3.984, 7.956, -7.05], [-0.015, 0.02, -6.923], [-0.037, 4.0, -7.08], [-0.083, 7.962, -7.045], [-5.962, 4.016, -5.709], [1.988, 3.999, -5.762], [1.94, 7.998, -5.71], [-1.975, 4.007, -5.694], [-2.03, 7.991, -5.696], [-2.001, 10.005, -4.164], [-6.003, 6.003, -4.164], [2.001, 6.003, -4.164], [-2.001, 2.001, -4.164], [-2.001, 6.003, -4.164], [0.0, 10.005, -2.616], [-4.002, 6.003, -2.616], [-4.002, 10.005, -2.616], [0.0, 2.001, -2.616], [0.0, 6.003, -2.616], [-4.002, 4.002, -1.308], [-4.002, 8.004, -1.308], [0.0, 0.0, -1.308], [0.0, 4.002, -1.308], [0.0, 8.004, -1.308], [-6.003, 4.002, 0.0], [2.001, 4.002, 0.0], [2.001, 8.004, 0.0], [-2.001, 4.002, 0.0], [-2.001, 8.004, 0.0], [-2.001, 10.005, 1.549], [-6.003, 6.003, 1.549], [2.001, 6.003, 1.549], [-2.001, 2.001, 1.549], [-2.001, 6.003, 1.549], [0.0, 10.005, 3.098], [-4.002, 6.003, 3.098], [-4.002, 10.005, 3.098], [0.0, 2.001, 3.098], [0.0, 6.003, 3.098], [-4.002, 4.002, 4.406], [-4.002, 8.004, 4.406], [0.0, 0.0, 4.406], [0.0, 4.002, 4.406], [0.0, 8.004, 4.406], [-6.006, 4.066, 5.717], [1.965, 3.919, 5.729], [2.019, 8.089, 5.704], [-1.967, 4.045, 5.732], [-1.983, 8.037, 5.668], [1.98, 6.01, 7.105], [-1.786, 10.046, 7.189], [-2.082, 6.088, 7.253], [-6.078, 5.971, 7.429], [-1.847, 2.069, 7.327], [-3.933, 9.784, 8.461], [0.02, 6.451, 8.639], [-4.021, 6.043, 8.897], [-0.049, 1.851, 9.208], [-3.843, 2.37, 8.816], [-3.768, 11.605, 9.806], [-4.052, 8.083, 10.075], [0.366, 8.382, 10.047], [-0.098, 4.943, 10.344], [-3.761, 4.257, 10.462], [-1.65, 8.74, 11.26], [-1.399, 0.786, 11.076], [-5.947, 2.868, 11.163], [0.091, 2.83, 11.204], [1.981, 4.573, 11.453], [2.275, 6.698, 11.513], [-2.12, 6.76, 11.754], [-1.81, 4.658, 12.019], [0.228, 6.451, 12.361], [-3.718, 8.47, 12.452], [0.428, 9.258, 12.397], [-3.786, 11.176, 12.38], [-5.323, 4.557, 12.365], [-1.642, 2.455, 12.556], [-5.95, 6.659, 12.463], [0.366, 1.496, 13.486], [-3.446, 3.531, 13.524], [-3.7, 6.169, 13.544], [-1.447, 7.738, 13.594], [-1.743, 10.237, 13.557], [0.259, 4.18, 13.549], [2.449, 5.574, 13.628], [2.131, 8.051, 13.646], [-1.746, 5.182, 14.71], [-1.522, 2.551, 14.772], [-5.778, 7.166, 14.728], [-3.52, 8.6, 14.82], [0.438, 6.54, 14.834], [-5.522, 4.523, 14.77], [-3.789, 11.206, 14.816], [0.197, 9.185, 14.855], [-1.802, 10.21, 16.027], [2.213, 8.24, 16.067], [-3.789, 6.194, 15.958], [0.208, 4.161, 15.98], [2.452, 5.59, 16.032], [-1.552, 7.597, 16.024], [0.462, 1.549, 15.991], [-3.545, 3.578, 15.986], [-3.781, 11.226, 17.237], [0.214, 9.236, 17.252], [-5.771, 7.206, 17.156], [-1.754, 5.219, 17.159], [-3.504, 8.594, 17.258], [0.501, 6.577, 17.276], [-5.505, 4.585, 17.234], [-1.499, 2.573, 17.239], [-1.738, 10.228, 18.444], [2.252, 8.218, 18.496], [-3.722, 6.206, 18.384], [0.267, 4.185, 18.425], [2.529, 5.588, 18.455], [-1.483, 7.575, 18.46], [0.522, 1.58, 18.458], [-3.47, 3.603, 18.433], [-3.481, 8.595, 19.65], [0.502, 6.581, 19.685], [-5.494, 4.61, 19.663], [-1.495, 2.578, 19.663], [-3.793, 11.252, 19.705], [0.234, 9.241, 19.697], [-5.752, 7.218, 19.596], [-1.731, 5.222, 19.642], [-1.791, 10.28, 20.817], [2.204, 8.24, 20.954], [-3.731, 6.228, 20.779], [0.281, 4.212, 20.835], [2.489, 5.632, 20.873], [-1.502, 7.613, 20.898], [0.458, 1.581, 20.931], [-3.51, 3.621, 20.881]]}}], "notes_on_the_results": {"notes": ["in cell 1 the two interfaces together are rich in the semiconductor's anions, as the search could choose among a face's endings and add atoms; a real contact with fewer to draw on could have another barrier", "in its cell the two crystals have mixed, so the interface isn't abrupt: the barrier there is that of the mixed layer found, and not of the contact's own crystal and face, and the interface energy includes the heat of that reaction, as far as this thin cell and short search let it go", "the search could add or remove atoms at the chemical potentials given, as if from a reservoir, and the interface energy includes what that gained; had the two crystals been their only source, with pure elements left over or the alloy's proportions shifted, the same cells would give 0.39 J/m², or less if those elements reacted in turn", "along (001) this ordered alloy is a stack of pure planes, and the search tried only three of each face's four endings, so which parent compound's layer meets the contact, and a surplus of up to a plane, may come from that limit or from only a slight preference"]}, "run_times": ["structure search with the learned potential PET-MAD (177 atoms): 912 s on 16 vCPUs (AMD EPYC).", "r²SCAN relaxation in our DFT code (177 atoms): 322 s on 16 vCPUs (AMD EPYC).", "r²SCAN single point in our DFT code (177 atoms): 757 s on 60 vCPUs (AMD EPYC)."]}